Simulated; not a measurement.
{"formula": "IrVSe4", "space_group": "Cm", "property": "orbital make-up of the electronic states", "method": {"name": "r²SCAN+rVV10, with Löwdin's projections of the states", "program": "our DFT code", "known_error": "In our tests on 61 crystals, our DFT code and VASP agreed within 0.05 eV on a centre and 1 point on a share nine times in ten, but another choice of orbitals often changes a share by 10 to 60% of itself, and typically moves a centre by 0.1 eV, or by 0.3 for an early metal's d and 0.7 for a metal's p."}, "notes": ["Our DFT code projects the states on free atoms' orbitals, made orthogonal by Löwdin's method, and our own script averages over energy, so counts and shares are approximate.", "A shell's centre is the mean energy of the middle 80% of its filled states, over all its element's atoms, and its marks are the means around their 10% and 90% points. Its count includes its share of the bonds, so a formally empty shell has one too.", "Energies are from the Fermi level, and states are counted down to −12 eV, or −17 for V 3d and Se 4p. A shell may have gaps between its marks, so its centre is a mean and needn't be a level. Weight in a distant band can pull a mark far out, and the centre too.", "Densities of states are of both spins, and are converged to about 5%, except beside narrow peaks and in dips. Those at the Fermi level are averaged over about 0.1 eV, so beside a steep edge they take in its tail.", "The rest of the states lies in shells that aren't named, such as most elements' outer s, or in no orbital, as between the atoms. Most metals' empty p shells aren't projected on, so their neighbours' counts and shares take in part of that weight.", "These states are calculated without spin–orbit coupling, which would split Ir 5d and Se 4p."], "caution": "The crystal's structure or ground state is in some doubt; see the notes after the results.", "values": {"filled_shells": {"Ir 5d": {"electrons_per_atom": 7.6, "centre_eV": -3.56, "lower_mark_eV": -5.8, "upper_mark_eV": -1.2}, "V 3d": {"electrons_per_atom": 3.8, "centre_eV": -2.6, "lower_mark_eV": -6.2, "upper_mark_eV": -0.8}, "Se 4p": {"electrons_per_atom": 4.3, "centre_eV": -3.57, "lower_mark_eV": -6.0, "upper_mark_eV": -1.1}}, "states_at_the_fermi_level_per_eV_per_atom": 0.065, "mean_states_per_eV_per_atom_in_ranges_from_the_fermi_level": {"−1.5 to 0 eV": 0.54, "−0.3 to 0 eV": 0.093, "0 to 0.3 eV": 0.25, "0 to 1.5 eV": 0.68}, "shares_at_the_fermi_level_percent": {"Se 4p": 49, "V 3d": 45, "Ir 5d": 3, "the rest": 3}, "states_at_the_fermi_level_per_eV_per_atom_of_its_element": {"Ir 5d": 0.013, "V 3d": 0.17, "Se 4p": 0.047}}, "structure": {"cell": {"a": 13.05, "b": 3.512, "c": 5.777, "beta": 110.95}, "sites": [["Ir", "2a", 0, 0, 0], ["V", "2a", 0.4915, 0, 0.596], ["Se", "2a", 0.1021, 0, 0.4609], ["Se", "2a", 0.3931, 0, 0.1149], ["Se", "2a", 0.634, 0, 0.9801], ["Se", "2a", 0.8579, 0, 0.5812]], "relaxed_in": "r²SCAN+rVV10", "starting_structure": "a calculated one from the Alexandria database"}, "ground_state": {"method": "r²SCAN+rVV10", "program": "our DFT code", "energy_above_hull_meV_per_atom": 8, "magnetic_order": "none"}, "notes_on_the_results": {"notes": ["Within 1.5 eV of the Fermi level the density of states, per eV and atom and averaged over about 0.1 eV, is highest (1.47) at +1.40 eV. Unaveraged, it is under 0.002, as in a gap or a very light band, from about +0.68 to +0.92 eV.", "The remaining notes are on the crystal's structure and ground state.", "The ground state's bands, in r²SCAN+rVV10, touch or overlap only slightly, and that functional can close a real gap.", "Spin–orbit coupling takes the ground state's density of states at the Fermi level from 0.06 to 0.09 per eV per atom."]}, "run_times": {"this_property": ["Our DFT code, r²SCAN+rVV10 single point with density of states (6 atoms, 847 k-points, 4,332-point k-mesh for the density of states): 67 s on 16 vCPUs (AMD EPYC)."]}}